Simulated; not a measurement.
{"material": "amorphous Zr₉₀Al₁₀ oxide", "nominal_atomic_percent": {"Al": 3.39, "O": 66.1, "Zr": 30.51}, "how_its_cells_were_made": "The learned potential PET-MAD-S 1.6 cooled 6 melts of about 100 atoms (starting temperature 3500 to 4000 K) at 81 to 260 K/ps, with its pressure corrected to DFT's, to 45% of their starting temperature, and then to 300 K in a few ps. VASP, in r²SCAN+rVV10 without spin, then relaxed each glass's atoms and volume at 0 K. Springs kept the hot anions from pairing. So fast a quench leaves more disorder than a real glass has, and the composition may really crystallise or unmix.", "cell": "Number 4 of 6. One cell's values scatter about the glass's.", "atoms_in_the_cell": {"Al": 4, "O": 66, "Zr": 30}, "structure": {"method": "A learned potential's quench, last relaxed in r²SCAN+rVV10 by our DFT code.", "cubic_cell_side_angstrom": 10.838, "positions_angstrom": {"Al": [[1.77, 9.63, 7.19], [4.54, 0.38, 6.47], [7.98, 1.47, 4.01], [4.07, 7.39, 6.64]], "O": [[5.87, 10.21, 6.94], [1.98, 9.54, 8.88], [7.85, 0.24, 5.27], [2.49, 8.15, 6.63], [3.34, 9.8, 3.71], [5.1, 7.13, 7.96], [10.46, 7.05, 7.23], [8.75, 6.15, 4.14], [9.66, 3.88, 6.75], [2.0, 9.21, 0.92], [9.21, 3.54, 9.41], [7.41, 4.11, 1.18], [1.05, 2.22, 4.16], [4.7, 0.87, 4.8], [8.61, 10.73, 8.05], [3.28, 1.31, 2.62], [7.86, 8.08, 7.09], [5.13, 0.78, 0.96], [7.6, 8.75, 9.53], [0.4, 0.4, 1.35], [8.1, 9.4, 1.39], [4.76, 1.54, 7.73], [10.41, 8.19, 2.26], [0.53, 4.92, 4.87], [3.81, 5.79, 0.8], [0.94, 10.33, 4.22], [9.55, 0.86, 3.4], [5.19, 7.96, 5.41], [3.15, 3.7, 9.98], [9.32, 6.93, 9.47], [7.6, 2.22, 7.67], [2.8, 1.2, 9.97], [4.81, 5.47, 3.92], [2.79, 0.05, 6.47], [10.33, 9.22, 10.31], [4.89, 9.1, 1.63], [6.54, 6.79, 2.23], [10.46, 0.83, 9.74], [6.49, 5.21, 9.78], [6.5, 9.03, 3.61], [1.07, 4.9, 7.46], [7.84, 5.39, 7.64], [9.09, 2.09, 1.05], [2.86, 2.85, 5.89], [10.27, 1.46, 6.17], [1.08, 6.13, 1.7], [5.26, 10.22, 9.56], [3.28, 5.91, 6.06], [10.29, 4.03, 2.35], [4.43, 4.1, 7.69], [1.72, 3.13, 1.29], [5.05, 3.45, 1.23], [6.1, 2.43, 9.76], [7.52, 0.47, 10.56], [5.53, 7.47, 10.61], [6.3, 4.14, 5.99], [0.06, 5.15, 10.32], [8.28, 3.14, 4.37], [0.02, 9.68, 6.89], [8.91, 8.84, 4.58], [6.76, 1.22, 2.79], [0.97, 7.36, 4.29], [3.16, 7.51, 2.52], [1.05, 2.35, 7.92], [9.22, 6.23, 1.36], [1.89, 6.97, 10.27]], "Zr": [[10.02, 5.27, 8.34], [9.42, 8.76, 8.27], [4.99, 10.83, 2.84], [3.05, 2.61, 8.28], [1.37, 10.64, 10.31], [9.29, 4.2, 0.57], [10.71, 7.29, 0.27], [6.83, 7.03, 8.76], [4.35, 4.32, 5.55], [9.36, 10.84, 0.56], [6.3, 9.44, 0.13], [6.76, 2.15, 0.88], [3.49, 7.79, 0.45], [6.4, 3.81, 8.21], [2.56, 0.83, 4.48], [5.83, 5.4, 0.84], [9.6, 1.79, 8.12], [0.69, 3.18, 6.03], [6.56, 0.58, 8.6], [7.01, 9.2, 5.61], [1.24, 6.5, 6.16], [1.61, 8.79, 2.98], [2.0, 4.97, 0.22], [4.96, 7.43, 3.44], [10.65, 5.92, 3.22], [0.1, 2.12, 2.41], [8.19, 4.67, 5.5], [3.54, 2.22, 0.76], [9.96, 10.53, 5.16], [8.29, 7.94, 2.8]]}}, "density": {"method": "The volume that VASP's r²SCAN+rVV10 gave after the learned potential's quench.", "known_error": "It was 4% from the measured density (root mean square) in 45 oxide glasses and dense films.", "g_per_cm3": 5.09}, "thermal_conductivity": {"method": "Calculated by the harmonic theory of Allen and Feldman, in r²SCAN+rVV10 without spin, by our plane-wave PAW DFT code. That relaxed the cell's atoms again at its volume, to 0.003 eV/Å, and found its force constants by perturbation theory, at 500 eV and Γ. They were interpolated to 4×4×4 wavevectors, with the long-ranged forces of the Born charges. A mode's diffusivity sums its couplings to the others by the heat flux, and we gave that sum's delta function a Gaussian's standard deviation of 1.2 meV, which is four spacings of the lower half of the modes. The modes have Bose–Einstein statistics, and the structure is frozen at every temperature. Anharmonicity, the long free paths of sound waves, any electrons' heat and a film's interfaces are left out.", "known_error": "It usually reads low, and it failed its check on films. For about 55 bulk oxide glasses at room temperature, it gave a median 0.8 of the measured value, and 0.65 to 1.1 for eight in ten. About a quarter of those were measured as diffusivities, which we multiplied by our own heat capacities. For 19 oxide and nitride films the median was 0.8 too, but that range was 0.5 to 1.6, and it predicted the changes between one laboratory's films no better than assuming none. In–Zn and In–Ga–Zn oxides read 0.45 to 0.75, and no oxide of Hf or Zr could be checked. Other temperatures are nearly unchecked, and the cold values can be much lower still, as Si₃N₄'s was at 100 K.", "at_300_k_w_per_m_k": 1.03, "along_x_y_and_z_at_300_k_w_per_m_k": [1.02, 1.07, 1.0], "by_temperature_w_per_m_k": {"100 K": 0.482, "150 K": 0.697, "200 K": 0.851, "250 K": 0.958, "300 K": 1.03, "400 K": 1.12, "500 K": 1.18, "600 K": 1.21}}, "dielectric_response": {"method": "Perturbation theory in r²SCAN+rVV10 by our DFT code, on a shifted 2×2×2 mesh, with the ions' part from the harmonic modes at Γ. One soft mode can dominate that part in a cell.", "known_error": "These weren't themselves checked against measurements. In 356 oxide cells both constants were a median 2% above those of a method in VASP, whose static constant erred by about 25% against measured oxides. That one was 1.6 to 1.8 times too high for five of nine films with much La or Zr, and only 0.4 to 0.6 of the four highest measured constants, those of Nb₂O₅, SrTa₂O₆, LaLuO₃ and a bismuth borate.", "electronic_dielectric_constant": 4.42, "static_dielectric_constant": 18.5, "mean_born_charges_e": {"Al": 2.98, "O": -2.49, "Zr": 5.08}}, "notes_on_the_results": {"remarks": ["2 of the 6 melts showed Bragg peaks at first, and ended amorphous only when cooled again, faster."]}, "run_times": ["r²SCAN+rVV10 relaxation, perturbation theory with a field and Allen–Feldman sums in our DFT code (100 atoms): 540 s on 16 vCPUs (AMD EPYC)."]}